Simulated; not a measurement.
{"formula": "Ca5Ag2Sn", "space_group": "I4/mcm", "property": "optical response and colour of a metal", "method": {"name": "r²SCAN", "program": "dft", "known_error": "In our tests on 21 metals, its reflectance near 633 nm missed the measured one by 4 percentage points in the median, but by 19 to 28 in copper, TiN and AuAl₂, and in an earlier test by 38 in VN."}, "notes": ["The spectrum is that of independent particles, without local fields or spin–orbit coupling. The free electrons' damping isn't calculated, but taken as 0.1 eV. The transitions between bands are smeared by 0.1 eV, and their lifetimes, which would smooth peaks and dips, are left out.", "A reflectance is a flat surface's at normal incidence, and the colour is that of its mirror reflection in daylight. They and ε are means over polarisations. The film is free-standing and has that mean ε, and the sunlight is AM1.5G. The sphere is far smaller than the wavelength, and a value for a range is a mean over photon energy.", "r²SCAN puts the filled d bands of Ag too high, so any transitions from them begin too low, in a true metal by some tenths of an eV.", "The lowest plasmon is taken as the first energy at which ε₁ rises through zero with an ε₂ under 2, or under 5 if that zero is sharp. The strongest peak of energy loss can lie far higher. Over 8 eV ε₁ often grazes zero, so the plasmon can be many eV wide, and another zero could have counted. Its energy hasn't been tested against measurement."], "values": {"unscreened_plasma_energy_of_free_electrons_eV": 2.02, "least_unscreened_plasma_energy_over_polarisations_eV": 1.96, "polarisation_of_plasmon_and_onset": "none, as they are those of the mean ε", "lowest_plasmon_eV": 10.35, "interband_onset_eV": null, "reflectance_percent": {"450 nm": 49, "550 nm": 59, "633 nm": 61, "650 nm": 61}, "permittivity_at_633_nm": {"ε1": -7.6, "ε2": 14}, "interband_ε2": {"0.5 eV": 94, "0.75 eV": 49, "1 eV": 21, "1.25 eV": 14, "1.5 eV": 15, "2 eV": 13, "3 eV": 5.3, "5 eV": 4.0}, "plasmonic_quality_−ε1/ε2_at_633_nm": 0.53, "colour_CIELAB": {"L*": 81, "a*": -1, "b*": 8, "C*": 8}, "sunlight_absorbed_by_an_opaque_piece_percent": 41, "daylight_through_a_10_nm_film_percent": 39, "width_of_hyperbolic_range_eV": 0.0, "absorption_of_a_small_sphere_in_water_um2_per_um3": {"400 to 700 nm": 35, "700 to 1350 nm": 8.0}, "mean_interband_ε2_from_800_to_2500_nm": 33}, "structure": {"cell": {"a": 8.04, "c": 14.894}, "sites": [["Ca", "4c", 0, 0, 0], ["Ca", "16l", 0.173, 0.673, 0.1439], ["Ag", "8h", 0.3791, 0.8791, 0], ["Sn", "4a", 0, 0, 0.25]], "relaxed_in": "r²SCAN", "starting_structure": "a calculated one from the Alexandria database"}, "ground_state": {"method": "r²SCAN", "program": "dft", "energy_above_hull_meV_per_atom": 15, "magnetic_order": "none"}, "notes_on_the_results": {"notes": ["The free electrons' plasma energy is 2.02 eV (2.0 across c and 2.2 along c). The mean ε₁ first rises through zero at 0.17 eV, but with an ε₂ of 184 that is too damped to count as a plasmon. The lowest zero that is sharp, or has little loss, is the plasmon at 10.35 eV.", "Up to 8 eV, the mean ε₂ of the transitions between bands has local peaks of 19 at 1.7 eV and 4.2 at 5.6 eV. It is already over 1 at 0.3 eV, the lowest energy that is looked at, so no onset is given. A clear window, in which it stays under 1 just above the plasmon, is looked for only where the plasmon lies under 5 eV.", "Between 0.5 and 5 eV, a small sphere of it in water absorbs with its most prominent peak at 3.25 eV, where its cross-section for each volume is 87 μm² per μm³ and ε is −2.5 + 3.4i. The sphere's plasmon needs ε₁ near −3.5 and a small ε₂.", "From 5.03 eV to 5.58 eV, ε₁ is negative for one polarisation and positive for another, and that is the widest of several such stretches. But to count as hyperbolic it has to be larger in size than ε₂ in both, and no such range is 0.05 eV wide. Within that stretch it comes nearest at 5.20 eV, where ε is 0.30 + 3.4i across c and −0.32 + 3.9i along c."]}, "run_times": {"this_property": ["r²SCAN single point with independent-particle optics (16 atoms, 147 k-points, 283 bands, k·p interpolation between the k-points): 5.2 min on 4 vCPUs (Intel Xeon)."]}}